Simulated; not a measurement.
{"formula": "KMgP3O9", "space_group": "R3", "property": "effective masses", "method": {"name": "r²SCAN without spin–orbit coupling or phonons, as the bare bands' conductivity masses, averaged over each edge's carriers at 300 K", "program": "The DFT code and BoltzTraP2 26.3.1", "known_error": "We have no test on bands as narrow as its holes', whose masses depend strongly on the functional, and whose real carriers often hop as small polarons, while in our tests the electrons' masses of 12 semiconductors were 8% off HSE06's."}, "notes": ["A carrier's mass is the harmonic mean over directions.", "The distance to the next band is the least at one k-point, among the states within 0.1 eV of the edge.", "Coordinates of k are in the reciprocal axes of the conventional cell.", "The remaining notes are on the crystal's structure and ground state.", "The gap in r²SCAN is typically 20 to 30% too narrow, by our tests."], "structure": {"cell": {"a": 10.184, "c": 7.005}, "sites": [["K", "3a", 0, 0, 0], ["Mg", "3a", 0, 0, 0.4917], ["P", "9b", 0.1031, 0.7595, 0.3594], ["O", "9b", 0.0526, 0.6979, 0.5728], ["O", "9b", 0.0769, 0.888, 0.3204], ["O", "9b", 0.188, 0.0779, 0.6656]], "relaxed_in": "r²SCAN", "starting_structure": "a calculated one from the Open Quantum Materials Database"}, "values": {"electron_mass_mₑ": 0.57, "electron_masses_by_direction_mₑ": {"in the ab plane": 0.58, "along c": 0.54}, "electron_density_of_states_mass_mₑ": 0.56, "effective_density_of_conduction_states_at_300_K_per_cm3": 1.1e+19, "conduction_bottom_at": "Γ", "distance_to_the_next_conduction_band_eV": 2.79, "hole_mass_mₑ": 21, "hole_masses_by_direction_mₑ": {"in the ab plane": 17, "along c": 34}, "hole_density_of_states_mass_mₑ": 28, "effective_density_of_valence_states_at_300_K_per_cm3": 3.7e+21, "valence_top_at": "near k = (0.5, −0.33, 0.19)", "distance_to_the_next_valence_band_eV": 0.0}, "ground_state": {"method": "r²SCAN", "program": "dft", "energy_above_hull_meV_per_atom": 0, "magnetic_order": "none"}, "run_times": {"this_property": ["r²SCAN single point with band energies, 2 runs (14 atoms, 54 k-points): 9 s (bands at 1 k-point) and 22 s (bands at 44 k-points) on 4 vCPUs (Intel Xeon).", "r²SCAN single point with band energies, 4 runs (14 atoms, 54 k-points): from 14 s (bands at 115 k-points) to 59 s (bands at 320 k-points) on 16 vCPUs (Intel Xeon), summing to 1.8 min.", "BoltzTraP2, band interpolation and Boltzmann transport (14 atoms, 5 bands, 394 irreducible k-points): 5 s on 4 vCPUs (AMD EPYC).", "Together these used 31 vCPU-minutes."]}}